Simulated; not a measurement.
{"formula": "BaZnF4", "space_group": "Cmc2_1", "property": "the elastic constants, and the bulk, shear and Young's moduli", "method": {"name": "small strains, starting from the crystal as relaxed in AM05", "program": "VASP 6.6.1", "run_in": "AM05", "as_run": ["VASP strained the relaxed crystal, in AM05."], "by_quantity": ["bulk modulus: AM05, Hill's mean"], "in_general": "The cell is strained slightly along each independent direction, its atoms are relaxed, and the elastic constants are read from the stresses, in the ground state's own method and magnetic order. The moduli are Hill's means for a dense polycrystal at 0 K. They say how a perfect crystal gives at first, and nothing of when it yields or breaks. Our DFT code, VASP or ABINIT gives the forces and stresses, and our own scripts fit the constants to them. Outside our DFT code they also relax the atoms, and they correct VASP's stress for its cutoff."}, "notes": ["VASP strained the relaxed crystal, in AM05."], "values": {"bulk_modulus_in_GPa": 59, "shear_modulus_in_GPa": 24, "Young's_modulus_in_GPa": 63}, "structure": {"cell": {"a": 4.177, "b": 14.736, "c": 5.882}, "sites": [["Ba", "4a", 0, 0.1501, 0], ["Zn", "4a", 0, 0.4147, 0.0451], ["F", "4a", 0, 0.0782, 0.5673], ["F", "4a", 0, 0.3017, 0.2389], ["F", "4a", 0, 0.3359, 0.7719], ["F", "4a", 0, 0.4686, 0.3783]], "relaxed_in": "AM05", "starting_structure": "a measured one from the Crystallography Open Database"}, "notes_on_the_results": {"notes": ["Elastic constants in GPa (atoms relaxed under strains of about 1%, x along a and y in the plane of a and b): C₁₁ = 128, C₁₂ = 42.7, C₁₃ = 63.5, C₂₂ = 71.0, C₂₃ = 37.2, C₃₃ = 77.4, C₄₄ = 16.2, C₅₅ = 39.9, C₆₆ = 26.7.", "A polycrystal, by Hill's mean: bulk modulus 59.0 GPa, shear modulus 23.7 GPa, Young's modulus 62.7 GPa, Poisson's ratio 0.32."]}, "run_times": {"this_calculation": ["The learned potential PET-OMat, finite-difference Hessian to precondition DFT's relaxation, 7 runs (12 atoms): 9 to 10 s each on 4 vCPUs (Intel Xeon), summing to 67 s.", "VASP, AM05 relaxation in a fixed cell for the elastic constants, 7 runs (12 atoms, 135 k-points): from 2.7 min to 5.3 min (both of those: 3 steps) on 16 vCPUs, summing to 27 min.", "Together these used 7.3 vCPU-hours."]}}